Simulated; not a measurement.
{"formula": "YSc3Mg2", "space_group": "P4/mmm", "property": "electric field gradients and quadrupole couplings", "method": {"name": "r²SCAN", "program": "dft", "known_error": "In our tests on 74 crystals, none a known magnet or with a U, 83 quadrupole couplings lay typically 10% from the measured ones, but small ones can be far off, and in four salts with nearly degenerate d orbitals Fe's Mössbauer splittings were mostly 1.6 to 3 times too large."}, "notes": ["The gradients are for atoms at rest. Vzz is the tensor's principal value of largest size. A coupling is the size of eQVzz/h, for the isotope's tabulated quadrupole moment Q (Stone, IAEA, INDC(NDS)-0833, 2021). A site's number counts its element's sites in the structure's order.", "The gradients are those of the magnetic state, whose order, uneven filling of the orbitals or slight distortion can give a site a gradient or an asymmetry that the structure's symmetry forbids. Where it makes a site's atoms differ, the largest is given. An NQR line leaves out the hyperfine field of that order, which would split it."], "caution": "Some of these results are doubtful; see the notes after them.", "values": {"sites": {"Y": {"Vzz_1e21_V_per_m2": -2.11, "asymmetry": 0.73}, "Sc1": {"Vzz_1e21_V_per_m2": 0.3, "asymmetry": 0.29, "Vzz_axis": "along c", "isotope": "45Sc", "quadrupole_coupling_size_MHz": 1.6, "highest_NQR_line_MHz": 0.34}, "Sc2": {"Vzz_1e21_V_per_m2": -0.31, "asymmetry": 0.17, "Vzz_axis": "at right angles to c", "isotope": "45Sc", "quadrupole_coupling_size_MHz": 1.65, "highest_NQR_line_MHz": 0.353}, "Mg": {"Vzz_1e21_V_per_m2": -0.07, "asymmetry": 0.38, "isotope": "25Mg", "quadrupole_coupling_size_MHz": 0.349, "highest_NQR_line_MHz": 0.102}}}, "structure": {"cell": {"a": 3.54, "c": 12.115}, "sites": [["Y", "1a", 0, 0, 0], ["Sc", "1d", 0.5, 0.5, 0.5], ["Sc", "2h", 0.5, 0.5, 0.1935], ["Mg", "2g", 0, 0, 0.3481]], "relaxed_in": "r²SCAN", "starting_structure": "a calculated one from the Alexandria database"}, "ground_state": {"method": "r²SCAN", "program": "dft", "energy_above_hull_meV_per_atom": 56, "magnetic_order": "antiferromagnetic"}, "notes_on_the_results": {"notes": ["At Sc2, a coarser mesh of k-points changes the gradient by 7%.", "At Y and Mg, a coarser mesh of k-points may change the gradient by up to a quarter, or by 0.04 × 10²¹ V/m² where it is small.", "The remaining notes are on the crystal's structure and ground state.", "DFT often gives a metal weak moments that the real one lacks, so this one's may not be real.", "In its magnetic order, a distortion strains the crystal by up to 0.6%, which is averaged out in the structure that is given."]}, "run_times": {"this_property": ["r²SCAN single point with electric field gradients, 2 runs (12 atoms, spin-polarised): 34 s (300 k-points) and 45 s (616 k-points) on 16 vCPUs (AMD EPYC)."]}}